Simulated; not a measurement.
{"material": "Im-3m Fe(111) on P6/mmm YSi₂(11-20)", "family": "joints between two conductors", "design": {"substrate": "YSi2 P6/mmm", "film": "Fe", "fit": 1}, "method": "One abrupt interface between two stoichiometric slabs in vacuum, at 0 K, with the film strained to the substrate. Indices are on the axes of each space group's standard setting. Each crystal was relaxed beforehand in r²SCAN+rVV10 in VASP. The learned potential PET-MAD ranked its faces and endings, and with D3 chose the arrangement, and but for magnetic metals and some other magnets set the film's thinning and inner displacements and each slab's far face, which DFT holds as they are. r²SCAN+rVV10 in our DFT code (PAW, 480 eV, dipole correction) relaxed up to 6 Å on each side of the interface, and the same atoms of each slab alone, for up to three pairs of endings. The values are those of the pair with the highest work of separation less the cost of its two cuts, which is the potential's less what the bare slabs gain in DFT.", "check_against_measurements": {"summary": "The works were compared with published values for 30 pairs. The 6 pairs of solid elements, whose values rest on estimated surface energies, were 0.27 J/m² off (root mean square), but the 24 of a metal on a carbide, nitride or boride, mostly measured as liquid drops and then raised by 28% (the median by which the solid metals' calculated surface energies exceed their liquids' measured surface tensions), were 1.3 J/m² too high on average, and their differences hardly beat predicting none (1.15 against 1.26 J/m²). The work functions of 41 faces, nearly all of elements, were 0.31 eV off, and 0.11 eV too low on average. Works between other compounds, and the distance, are unchecked. About a fifth of the library was added after this comparison: most of its magnets, ordered alloys and semimetals, every crystal of over 24 atoms, and those with Pr, Nd or a noble gas.", "properties": {"work of separation": {"bar": "missed, with an error in a change of 1.18 J/m², against a bar of 0.45 and 1.44 for predicting no change", "least_change_taken_as_resolved": "1.45 J/m²"}, "contact potential": {"bar": "missed, with an error in a change of 0.41 eV, against a bar of 0.30 and 0.82 for predicting no change", "least_change_taken_as_resolved": "0.45 eV"}}}, "warnings": ["Nothing tests how far the two crystals would react in time, or whether this interface could be grown. Other faces, endings or oxygen contents can give very different values."], "substrate": {"formula": "YSi2", "space_group": "P6/mmm", "lattice_lengths_A": [4.067, 4.067, 3.975], "face": "(11-20)", "cells_in_the_ending": 1, "outer_planes_before_relaxing": "YSi₂, YSi₂ at 2.0 Å", "on_the_relaxed_bare_face": "each element's outermost atom lies at a depth of 0.0 Å for Si and 0.2 Å for Y", "bare_work_function_eV": 3.76}, "film": {"formula": "Fe", "space_group": "Im-3m", "lattice_lengths_A": [2.855, 2.855, 2.855], "face": "(111)", "cells_in_the_ending": 1, "outer_planes_before_relaxing": "Fe, Fe at 0.8 Å, Fe at 1.6 Å, Fe at 2.5 Å", "note": "The lattice lengths are the unstrained crystal's, and the bare levels the strained film's.", "bare_work_function_eV": 3.84}, "fit": "2 cells of Fe(111) on 1 of YSi₂(11-20), with [10-1] along [0001], in 28.0 Å² and 46 atoms; the film is strained by +0.7% and −1.5% in the plane and +0.4% along its normal", "values": {"work_of_separation_J_per_m2": 3.7, "shortest_distance_across_A": 2.31, "contact_potential_eV": 0.08}, "standard_errors": {}, "definitions": {"work_of_separation_J_per_m2": "The energy to part the interface into two relaxed slabs, with the film still strained.", "shortest_distance_across_A": "The shortest distance between an atom of the substrate and one of the film.", "contact_potential_eV": "The film's work function less the substrate's, on the bare faces that join."}, "search": ["the learned potential PET-MAD, with D3's dispersion, relaxed 32 placings, and has a work of separation of 4.42 J/m² for this one", "YSi₂ ends, before relaxing and in one cell of its face, in YSi₂, YSi₂ at 2.0 Å", "the potential has no spin, and was given Cr in place of Fe", "in the search, ferromagnetic Fe kept its bulk's structure throughout"], "other_endings": [], "bonding": "shortest distance across 2.31 Å (Fe–Si, the film's atom first); contacts within 1.17 times their covalent radii and 0.7 Å of both atoms' shortest: Fe–Si 32.1 per nm² at 2.31–2.60 Å, Fe–Y 14.3 per nm² at 2.82–3.35 Å", "structure": {"cell_A": [[3.975, 0.0, 0.0], [0.0, 7.044, 0.0], [0.0, 0.0, 35.84]], "symbols": "Y Si Si Y Si Si Y Si Si Y Si Si Y Si Si Y Si Si Fe Fe Fe Fe Fe Fe Fe Fe Fe Fe Fe Fe Fe Fe Fe Fe Fe Fe Fe Fe Fe Fe Fe Fe Fe Fe Fe Fe", "substrate_atoms": 18, "positions_from_the_learned_potential_A": [[3.97, 3.53, 7.04], [1.99, 1.23, 6.77], [1.98, 5.83, 6.77], [3.97, 0.01, 8.83], [1.98, 4.73, 8.85], [1.99, 2.32, 8.85], [3.97, 3.53, 10.88], [1.99, 1.17, 10.87], [1.99, 5.88, 10.87], [0.0, 0.05, 12.88], [1.99, 4.63, 12.84], [1.99, 2.3, 12.92], [0.0, 3.52, 14.91], [1.99, 1.35, 15.15], [1.99, 5.94, 14.75], [0.0, 6.88, 16.6], [1.99, 4.83, 16.85], [1.99, 2.62, 17.52], [1.99, 5.21, 29.07], [1.99, 0.51, 28.24], [0.01, 6.38, 27.42], [1.99, 5.21, 26.59], [1.99, 0.51, 25.76], [0.01, 6.38, 24.93], [1.99, 5.21, 24.11], [1.99, 0.51, 23.28], [0.01, 6.38, 22.45], [1.99, 5.21, 21.62], [1.99, 0.51, 20.79], [0.01, 6.38, 19.97], [1.99, 5.21, 19.14], [1.99, 0.51, 18.31], [0.01, 1.69, 29.07], [0.01, 4.03, 28.24], [1.99, 2.86, 27.42], [0.01, 1.69, 26.59], [0.01, 4.03, 25.76], [1.99, 2.86, 24.93], [0.01, 1.69, 24.11], [0.01, 4.03, 23.28], [1.99, 2.86, 22.45], [0.01, 1.69, 21.62], [0.01, 4.03, 20.79], [1.99, 2.86, 19.97], [0.01, 1.69, 19.14], [0.01, 4.03, 18.31]], "relaxed_positions_A": [[3.97, 3.53, 7.04], [1.99, 1.23, 6.77], [1.98, 5.83, 6.77], [3.97, 0.01, 8.83], [1.98, 4.73, 8.85], [1.99, 2.32, 8.85], [3.97, 3.53, 10.88], [1.99, 1.17, 10.87], [1.99, 5.88, 10.87], [0.0, 0.04, 12.83], [1.99, 4.68, 12.88], [1.99, 2.33, 12.89], [0.0, 3.6, 14.84], [1.99, 1.39, 15.05], [1.99, 6.01, 14.81], [0.0, 7.06, 16.65], [1.99, 4.81, 16.87], [1.99, 2.48, 17.6], [1.99, 5.26, 29.06], [1.99, 0.57, 28.23], [0.01, 6.44, 27.41], [1.99, 5.26, 26.58], [1.99, 0.57, 25.75], [0.01, 6.44, 24.92], [1.99, 5.26, 24.1], [1.99, 0.56, 23.31], [0.01, 6.42, 22.46], [1.99, 5.22, 21.62], [1.99, 0.53, 20.88], [0.0, 6.39, 19.94], [1.99, 5.11, 19.16], [1.99, 0.35, 18.62], [0.01, 1.74, 29.06], [0.01, 4.09, 28.23], [1.99, 2.91, 27.41], [0.01, 1.74, 26.58], [0.01, 4.09, 25.75], [1.99, 2.91, 24.92], [0.01, 1.74, 24.1], [0.01, 4.08, 23.28], [1.99, 2.9, 22.46], [0.0, 1.72, 21.63], [0.0, 4.05, 20.76], [1.99, 2.85, 20.0], [0.0, 1.75, 19.1], [0.0, 3.98, 18.12]], "largest_force_eV_per_A": 0.074}, "run_times": ["structure search with the learned potential PET-MAD and D3 (46 atoms): 118 s on 16 vCPUs (AMD EPYC).", "r²SCAN+rVV10 relaxation of a slab in our DFT code, 3 runs (18 to 46 atoms): 46 to 526 s each on 16 vCPUs (Intel Xeon).", "r²SCAN+rVV10 single point of a slab in our DFT code, 3 runs (18 to 46 atoms): 21 to 621 s each on 16 vCPUs (Intel Xeon)."]}